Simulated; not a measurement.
{"formula": "Hg3ZnS4", "space_group": "P-43m", "property": "point defect", "of": {"defect": "Li on Hg's site"}, "method": {"name": "r²SCAN+rVV10 supercell at one k-point, searched from several starting structures in PBEsol, corrected for its size, and set against HSE06's band edges", "program": "VASP 6.6.1, with our DFT code for the band edges and the permittivity, and pydefect 0.10.1 for the correction", "known_error": "Twenty-four acceptors' levels were 0.26 eV from measured ones on average, and mostly too deep; formation energies were 0.5 eV off for Schottky and Frenkel pairs, nearly all in halides, and a like calculation of neutral oxygen vacancies was 0.8 eV off."}, "caution": "Some of these results are doubtful; see the notes after them.", "values": {"host_band_gap_eV": 1.04, "stable_charges": [1, -1], "further_charges_may_be_stable": true, "transition_levels": [{"charges": "+1/-1", "above_valence_band_eV": 0.06, "below_conduction_band_eV": 0.98}], "formation_energy_with_fermi_level_at_valence_band_top_eV": {"+1": 0.7, "-1": 0.83}, "formation_energy_with_fermi_level_in_mid_gap_eV": 0.31, "growth_for_these_energies": {"favours_the_defect": "most", "chemical_potentials_from_elements_at_0_K_eV": {"Li": -2.27, "Hg": -0.48}, "in_equilibrium_with": ["the phases into which the crystal would decompose, in its place", "elemental S", "solid HgS from the Materials Project", "solid Li₂S from the Materials Project"]}}, "structure": {"cell": {"a": 5.757}, "sites": [["Hg", "3c", 0, 0.5, 0.5], ["Zn", "1a", 0, 0, 0], ["S", "4e", 0.2343, 0.2343, 0.2343]], "relaxed_in": "r²SCAN+rVV10", "starting_structure": "a calculated one from the Alexandria database"}, "ground_state": {"method": "r²SCAN+rVV10", "program": "our DFT code", "energy_above_hull_meV_per_atom": 42, "magnetic_order": "none"}, "notes_on_the_results": {"notes": ["Charges from +1 to −1 were calculated, in a supercell of 48 atoms whose images lie 10.0 Å apart. There, at one mean-value k-point, away from Γ, VASP relaxed ten defect structures with PBEsol, and then, with r²SCAN+rVV10, the best at each charge that the defect held. A relaxation stops, often at its first step in the second functional, once it is predicted to gain under 4 meV more in the first or 8 meV in the second, and that gain is counted. One that runs out of steps may have up to 50 meV left. The size correction (after Kumagai and Oba) uses a static permittivity of 18.5, from our DFT code's perturbation theory with r²SCAN. That functional gives this crystal a direct gap of only 0.44 eV, so the permittivity is a rough one, from a coarse k-mesh that avoids the points of high symmetry.", "Aligned by the mean electrostatic potential, HSE06's valence-band top lies 0.35 eV below r²SCAN+rVV10's, and its conduction-band bottom 0.30 eV above r²SCAN+rVV10's, whose gap is 0.40 eV with the supercell's settings. These values leave out spin–orbit coupling, which narrows the ground state's gap by 0.04 eV. Unless it is said below, a deep level stays put while those edges move, so its depth changes by that edge's shift.", "The level (+1/−1) takes more than one electron at once, but there the charge 0 lies 0.04 eV higher by a hydrogen-like estimate, so near that a negative U isn't shown.", "At a charge of −1, it has 4 S at 2.43 Å, where Hg had 4 S at 2.55 Å. At a charge of +1, it has 4 S at 2.32 to 2.41 Å, where Hg had 4 S at 2.55 Å, and lies 0.4 Å off the site, and 2 S atoms have moved 1.0 Å off their sites, and two S have formed a bond of 2.12 Å.", "These energies put the crystal 42 meV per atom above its competing phases of other formulas, so it is taken as level with them, which narrows the chemical potentials' range or fixes them.", "With the Fermi level less than 0.21 eV below the conduction-band bottom its energy is below zero, so it would form until it had pushed the Fermi level back.", "The level (+1/−1) lies inside r²SCAN's own valence band, and would leave the gap if it moved with that edge to HSE06's. The level (+1/−1) lies so near the valence-band top that the charge +1 may not be stable. This Li has no valence electron left to give once the defect's charge is −1, so at +1 the further holes are on the host's atoms. Only the nearest neighbours are listed, so longer bonds may be left out.", "The remaining notes are on the crystal's structure and ground state.", "In r²SCAN+rVV10, a gap as narrow as this crystal's is often half the real one, or less."]}, "run_times": {"this_property": ["Our DFT code, r²SCAN single point, 2 runs (8 atoms): 4 s (54 k-points) and 6 s (256 k-points) on 4 vCPUs (AMD EPYC).", "Our DFT code, r²SCAN single point with band energies, 3 runs (8 atoms): from 5 s (128 k-points, bands at 2 k-points) to 12 s (128 k-points, bands at 48 k-points) on 4 vCPUs (AMD EPYC), summing to 25 s.", "Our DFT code, HSE06 single point with band energies (8 atoms, 5×5×5 k-mesh, bands at 2 k-points): 45 s on 16 vCPUs (AMD EPYC).", "Our DFT code, r²SCAN DFPT permittivity and Born charges with their ground state (8 atoms, 54 k-points): 1.7 min on 4 vCPUs (AMD EPYC).", "Our DFT code, r²SCAN DFPT Γ-point phonons with their ground state (8 atoms, 54 k-points): 9.4 min on 4 vCPUs (AMD EPYC).", "pydefect, finite-size charge corrections, 10 runs: 2 to 3 s each on 4 vCPUs (AMD EPYC), summing to 21 s.", "Its runs, timed or not, include those on the perfect crystal, and any on an element, but not those behind its hull of competing phases."]}}